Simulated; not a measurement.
{"formula": "Cu2Ga2Te3S", "space_group": "C2", "property": "band gap under pressure", "method": {"name": "r²SCAN+rVV10, from cells of slightly less and more volume with the shape and atoms relaxed, at 0 K", "program": "dft", "known_error": "In our tests of r²SCAN on nine mostly stiff crystals without moments, the gap's dE/d ln V was on average 1.0 eV from the measured one and its dE/dP 7 meV per GPa, though a soft crystal's error per GPa can be many times that."}, "notes": ["The slopes leave out spin–orbit coupling, which can change them.", "The remaining notes are on the crystal's structure and ground state.", "r²SCAN+rVV10 puts Cu's and Ag's filled d levels too high, so such a compound's gap is typically 0.6 to 1.1 eV too narrow, and can close."], "structure": {"cell": {"a": 12.885, "b": 5.837, "c": 5.816, "beta": 116.17}, "sites": [["Cu", "4c", 0.113, 0, 0.8357], ["Ga", "4c", 0.1194, 0.4545, 0.3866], ["Te", "2a", 0, 0.7312, 0], ["Te", "4c", 0.2495, 0.7221, 0.7656], ["S", "2b", 0, 0.2252, 0.5]], "relaxed_in": "r²SCAN+rVV10", "starting_structure": "a calculated one, made by putting other elements into a structure from the Materials Project or the Crystallography Open Database and relaxing it with the learned potential PET-OMat"}, "values": {"gap_slope_with_pressure_meV_per_GPa": 67.7, "gap_slope_with_log_volume_eV": -4.32, "least_direct_gap_slope_with_log_volume_eV": -4.32, "hydrostatic_bulk_modulus_GPa": 63.8}, "ground_state": {"method": "r²SCAN+rVV10", "program": "dft", "energy_above_hull_meV_per_atom": 29, "band_gap_eV": 0.81, "band_gap_with_spin_orbit_eV": 0.72, "magnetic_order": "none"}, "notes_on_the_results": {"notes": ["With 2% less and more volume (steps of 0.02 in ln V), and the shape and atoms relaxed, the pressure changes by +1.34 and −1.21 GPa, which is a bulk modulus of 63.8 GPa. Each 1% of volume changes a by 0.34%, b by 0.33% and c by 0.33%, and the angles too.", "The r²SCAN+rVV10 gap changes by +87 meV when squeezed and by −86 meV when stretched, so dE/d ln V is −4.32 eV and dE/dP is 67.7 meV per GPa.", "The gap stays direct, so the least direct gap has nearly the same slope."]}, "run_times": {"this_property": ["r²SCAN+rVV10 relaxation in a fixed cell, 7 runs (8 atoms, 200 k-points): from 11 s (1 step) to 26 s (4 steps) on 16 vCPUs (AMD EPYC), summing to 2.4 min.", "r²SCAN+rVV10 single point with band energies (8 atoms, 135 k-points, bands at 49 k-points): 19 s on 4 vCPUs (AMD EPYC).", "r²SCAN+rVV10 single point with band energies, 2 runs (8 atoms, 135 k-points, bands at 49 k-points): 11 s each on 16 vCPUs (AMD EPYC).", "Together these used 46 vCPU-minutes."]}}